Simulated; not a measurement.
{"formula": "Ba3Zr2TiO9", "space_group": "P-3m1", "property": "Seebeck coefficient against doping and temperature", "of": {"carriers": "holes"}, "method": {"name": "Boltzmann equation at a constant relaxation time, on r²SCAN's bands with spin–orbit coupling", "program": "The DFT code and BoltzTraP2 26.3.1", "known_error": "In our only tests with gaps over 1 eV in r²SCAN, on three oxides and TiCoSb, whose gaps reach 2.2 eV, it fell short of all 14 measured coefficients, typically by a third."}, "notes": ["BoltzTraP2 interpolated the bands from 194 k-points that symmetry leaves distinct, and misses further points near the edges by about 2 meV.", "Each mass is that of one parabolic band with as many holes and the same conductivity or Seebeck coefficient.", "The values without an axis are for grains of all orientations side by side.", "While one sign of carrier conducts, the coefficient depends on how the relaxation time changes with energy, and not on its length. The second set of values has scattering in proportion to the density of states, which in doped crystals missed measurements by more, nearly always falling short, and sometimes had the wrong sign.", "Doping only moves the Fermi level in the static crystal's bands, which is crude at 10²¹ per cm³. Phonon drag and polarons are left out, and whether the crystal can be so doped or so heated isn't calculated.", "The remaining notes are on the crystal's structure and ground state.", "In a wide-gap oxide of Ti, V, Nb, Ta, Mo or W, the gap in r²SCAN is typically 0 to 15% below the measured edge of absorption, by our tests."], "caution": "Some of these results are doubtful; see the notes after them.", "values": {"net_doping_per_cm3": [1e+18, 1e+19, 1e+20, 1e+21], "seebeck_coefficient_microvolt_per_K": {"300 K": [742, 544, 347, 161], "600 K": [811, 613, 415, 218], "900 K": [848, 650, 451, 254]}, "seebeck_coefficient_with_scattering_by_density_of_states_microvolt_per_K": {"300 K": [680, 482, 290, 135], "600 K": [782, 584, 387, 197], "900 K": [824, 625, 427, 231]}, "seebeck_coefficient_by_axis_microvolt_per_K": {"a": {"300 K": [743, 545, 348, 162], "600 K": [814, 615, 417, 221], "900 K": [852, 654, 455, 258]}, "c": {"300 K": [740, 542, 345, 160], "600 K": [806, 608, 410, 212], "900 K": [840, 641, 443, 245]}}, "conductivity_over_relaxation_time_1e18_per_ohm_m_s": {"300 K": [0.014, 0.14, 1.4, 13], "600 K": [0.013, 0.13, 1.3, 12], "900 K": [0.011, 0.11, 1.1, 11]}, "conductivity_over_relaxation_time_by_axis_1e18_per_ohm_m_s": {"a": {"300 K": [0.014, 0.14, 1.4, 13], "600 K": [0.013, 0.13, 1.3, 12], "900 K": [0.012, 0.12, 1.2, 12]}, "c": {"300 K": [0.014, 0.14, 1.3, 13], "600 K": [0.012, 0.12, 1.2, 12], "900 K": [0.011, 0.11, 1.1, 10]}}, "fermi_level_below_the_valence_band_top_eV": {"300 K": [-0.15, -0.09, -0.03, 0.04], "600 K": [-0.36, -0.24, -0.12, 0.01], "900 K": [-0.59, -0.41, -0.23, -0.04]}, "conductivity_mass_in_electron_masses": {"300 K": [2.1, 2.1, 2.1, 2.1], "600 K": [2.2, 2.2, 2.3, 2.3], "900 K": [2.5, 2.5, 2.5, 2.5]}, "seebeck_mass_in_electron_masses": {"300 K": [6.9, 6.9, 6.9, 6.8], "600 K": [5.9, 5.9, 5.8, 5.6], "900 K": [5.2, 5.2, 5.2, 5.0]}, "highest_power_factor_over_relaxation_time_1e10_W_per_m_K2_s": {"300 K": 34, "600 K": 58, "900 K": 72}, "doping_at_that_power_factor_per_cm3": {"300 K": 1e+21, "600 K": 1e+21, "900 K": 1e+21}, "seebeck_coefficient_at_that_power_factor_microvolt_per_K": {"300 K": 161, "600 K": 218, "900 K": 254}, "gap_of_these_bands_eV": 2.98}, "structure": {"cell": {"a": 5.841, "c": 7.16}, "sites": [["Ba", "1a", 0, 0, 0], ["Ba", "2d", "1/3", "2/3", 0.3361], ["Zr", "2d", "1/3", "2/3", 0.8273], ["Ti", "1b", 0, 0, 0.5], ["O", "3e", 0.5, 0, 0], ["O", "6i", 0.1612, 0.8388, 0.6597]], "relaxed_in": "r²SCAN", "starting_structure": "a calculated one from the Alexandria database"}, "ground_state": {"method": "r²SCAN", "program": "dft", "energy_above_hull_meV_per_atom": 3, "magnetic_order": "none"}, "notes_on_the_results": {"notes": ["The bands have a gap of 2.98 eV, against a gap of 3.00 eV without spin–orbit coupling.", "Within 0.3 eV of their top, the valence bands have maxima at A (one valley, shared by 2 bands) and at A (one valley, 0.02 eV lower). Valleys with a barrier of under 15 meV between them count as one.", "The highest power factor is sought among the dopings of 10¹⁷ to 10²¹ per cm³ that give the coefficient the carriers' own sign, and leave the Fermi level within 0.5 eV of the gap. At 300, 600 and 900 K it is still rising at one of those limits."]}, "run_times": {"this_property": ["r²SCAN+SOC single point with band energies, 3 runs (15 atoms, 4×4×4 k-mesh): from 12 s (bands at 22 k-points) to 55 s (bands at 181 k-points) on 16 vCPUs (AMD EPYC), summing to 83 s.", "BoltzTraP2, band interpolation and Boltzmann transport (15 atoms, 15 bands, 194 irreducible k-points): 8 s on 4 vCPUs (AMD EPYC).", "BoltzTraP2, band interpolation and search for valleys (15 atoms, 15 bands, 194 irreducible k-points): 4 s on 4 vCPUs (AMD EPYC).", "Together these used 23 vCPU-minutes."]}}